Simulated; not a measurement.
{"formula": "CoPS3", "space_group": "C2/m", "property": "relaxed structure and ground state", "method": {"name": "BEEF-vdW", "program": "VASP 6.6.1", "in_general": "The crystal is relaxed with density functional theory in VASP, a plane-wave PAW code, using BEEF-vdW, a nonlocal van der Waals functional that was trained on molecules, solids and surfaces, with spin. DFT starts from a learned potential's guess (PET-MAD or PET-OMat) where that lies near the starting structure, and from the starting structure too where the guess goes far. A few collinear magnetic orders are tried wherever a moment survives, and the relaxation keeps the starting symmetry unless such an order lowers it. All this is at 0 K, for perfectly ordered crystals, without zero-point energy, spin–orbit coupling or a Hubbard U. VASP gives the energies, forces and stresses, and our own optimiser moves the atoms and the cell, with the stress corrected for the finite cutoff.", "caveats": ["The ground state's runs didn't search the filling of the open d or f shell, so a state of lower energy, perhaps with a gap, may have been missed."]}, "structure": {"cell": {"a": 5.808, "b": 10.056, "c": 6.9, "beta": 106.81}, "sites": [["Co", "4g", 0, 0.1672, 0], ["P", "4i", 0.4429, 0, 0.8357], ["S", "4i", 0.2276, 0, 0.222], ["S", "8j", 0.2486, 0.175, 0.7784]], "relaxed_in": "BEEF-vdW", "starting_structure": "a calculated one from the Materials Project", "before_relaxation": {"space_group": "C2/m", "cell": {"a": 5.77, "b": 9.993, "c": 6.86, "beta": 106.34}, "sites": [["Co", "4g", 0, 0.1667, 0], ["P", "4i", 0.4443, 0, 0.8357], ["S", "4i", 0.2189, 0, 0.2182], ["S", "8j", 0.25, 0.1773, 0.7826]]}}, "values": {"volume_Å3_per_atom": 19.29, "density_g_per_cm3": 3.2, "formation_energy_eV_per_atom": -0.213, "band_gap_eV": 0.0, "magnetic_order": "antiferromagnetic", "net_spin_moment_μB_per_formula_unit": 0.0, "largest_atomic_spin_moment_μB": 0.98}, "notes_on_the_results": {"notes": ["Relaxed CoPS₃: space group C2/m, 10 atoms in the primitive cell, 19.29 Å³ per atom, 3.20 g/cm³", "Neighbours: Co has 6 S (4 at 2.39 and 2 at 2.40 Å) [CoS₆ octahedron, angles 86 to 97°]. P has 3 S (1 at 2.06 and 2 at 2.07 Å) and 1 P at 2.17 Å. S1 has 1 P at 2.06 Å and 2 Co at 2.40 Å. S2 has 1 P at 2.07 Å and 2 Co at 2.39 Å. The shortest Co–Co distance is 3.35 Å.", "The strongest bonds, judged by their lengths, form layers, and the shortest contact between those is P–S at 4.05 Å.", "Formation energy: −0.213 eV per atom, from ferromagnetic hcp Co (space group P6_3/mmc), black P (space group Cmce; measured enthalpies usually start from red P or else from white P, which lies higher) and orthorhombic S₈ (space group Fddd).", "Magnetism: antiferromagnetic, with no net moment. Spins are opposed in all of the Co–Co pairs at 3.35 Å and in none at 3.36 Å. The moments within atomic spheres, whose radii are about 0.4 of each atom's shortest bond and so grow with it, are Co ±0.98 μB.", "This is the lowest state found from 18 collinear starts. On the structure relaxed from parallel spins, rougher runs with fewer k-points give the states these energies in meV per Co, by the share of Co–Co pairs that are opposed: 2/3 at 3.35 Å, half at 6.86 Å and all at 6.88 Å, −20; this order (2/3 at 3.35 Å, none at 6.86 Å and all at 6.88 Å), −19.6; 2/3 at 3.35 Å, all at 6.86 Å and none at 6.88 Å, −19.3; 2/3 at 3.35 Å, half at 6.86 Å and none at 6.88 Å, −18.9; parallel, 0; all at 3.35 Å, all at 6.86 Å and none at 6.88 Å, +81. With each relaxed and with the full k-points, this state lies 19.7 meV per Co below parallel spins. The order that is lowest in the list ends 0.4 meV per Co above this one. The list leaves out further states, from +2.4 up.", "Band gap (BEEF-vdW): none, as the valence and conduction bands overlap, by at least 0.18 eV. The density of states at the Fermi level, averaged over about 0.1 eV, is 0.20 per eV per atom."]}, "run_times": {"this_calculation": ["The learned potential PET-OMat, first guess at the structure, which DFT may not use (10 atoms): 9 s on 4 vCPUs (AMD EPYC).", "VASP, BEEF-vdW single point, 9 runs (10 atoms, light settings): from 65 s (24 k-points, spin-polarised) to 4.6 min (160 k-points, spin-polarised) on 16 vCPUs, summing to 25 min.", "VASP, BEEF-vdW single point, 13 runs (20 atoms, spin-polarised, light settings): from 3.4 min (54 k-points) to 23 min (90 k-points) on 32 vCPUs, summing to 1.7 h.", "The learned potential PET-OMat, finite-difference Hessian to precondition DFT's relaxation, 13 runs: from 8 s to 13 s (both of those: 10 atoms) on 4 vCPUs, summing to 2.2 min.", "VASP, BEEF-vdW relaxation, 7 runs (10 atoms, spin-polarised): from 7.9 min (100 k-points, 3 steps) to 69 min (100 k-points, 13 steps) on 16 vCPUs, summing to 3.2 h.", "VASP, BEEF-vdW relaxation, 6 runs (20 atoms, spin-polarised): from 26 min (144 k-points, 3 steps) to 82 min (144 k-points, 7 steps) on 32 vCPUs (AMD EPYC), summing to 5.0 h.", "VASP, BEEF-vdW single point with band energies (20 atoms, 144 k-points, bands at 145 k-points, spin-polarised): 27 min on 32 vCPUs (AMD EPYC).", "Together these used 287 vCPU-hours."]}}